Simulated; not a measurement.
{"formula": "Ru2MoSi", "space_group": "P4/mmm", "property": "plasma frequency and Fermi velocity", "method": {"name": "r²SCAN", "program": "The DFT code and BoltzTraP2 26.3.1", "known_error": "In our tests on 28 metals, its plasma frequencies missed the measured ones by 13% in the median and were mostly too high, most of all in the magnets Fe and FeSn, at 1.7 and 2.6 times the measured."}, "notes": ["BoltzTraP2 interpolated the bands from 324 irreducible k-points. The sums over the Fermi surface are at 300 K, without spin–orbit coupling. The plasma frequency is Drude's, unscreened. All electrons are taken to have one mean free path λ, which isn't calculated. Correlations that make electrons heavier are left out."], "values": {"plasma_frequency_eV": 6.27, "rms_fermi_velocity_1e5_m_per_s": 6.26, "resistivity_times_mean_free_path_1e-16_ohm_m2": 8.42, "lowest_plasma_frequency_eV": 4.05, "highest_plasma_frequency_eV": 7.13, "resistivity_times_mean_free_path_along_best_axis_1e-16_ohm_m2": 6.58, "resistivity_times_mean_free_path_along_worst_axis_1e-16_ohm_m2": 19.2}, "structure": {"cell": {"a": 2.859, "c": 6.566}, "sites": [["Ru", "2g", 0, 0, 0.2818], ["Mo", "1c", 0.5, 0.5, 0], ["Si", "1d", 0.5, 0.5, 0.5]], "relaxed_in": "r²SCAN", "starting_structure": "a calculated one from the Alexandria database"}, "ground_state": {"method": "r²SCAN", "program": "dft", "energy_above_hull_meV_per_atom": 0, "magnetic_order": "none"}, "notes_on_the_results": {"notes": ["The plasma frequency is 7.13 eV in the ab plane and 4.05 along c, with a root mean square of 6.27. On their own k-mesh, these sums have 0.51 states per eV and atom at the Fermi level.", "The resistivity times λ is 6.58 × 10⁻¹⁶ Ω m² in the ab plane and 19.2 along c, with a harmonic mean of 8.42."]}, "run_times": {"this_property": ["r²SCAN single point with band energies, 3 runs (4 atoms, 784 k-points): from 9 s (bands at 324 k-points) to 12 s (bands at 320 k-points) on 4 vCPUs (AMD EPYC), summing to 32 s.", "BoltzTraP2, band interpolation and Boltzmann transport, 2 runs (4 atoms, 7 bands): 12 s (135 irreducible k-points) and 16 s (324 irreducible k-points) on 4 vCPUs (Intel Xeon).", "Together these used 4.0 vCPU-minutes."]}}